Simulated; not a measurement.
{"material": "amorphous Ag₁₃P₉Te₇₃Se₅", "nominal_atomic_percent": {"Ag": 13.0, "P": 9.0, "Se": 5.0, "Te": 73.0}, "how_its_cells_were_made": "The learned potential PET-MAD-S 1.6 cooled 6 melts of about 100 atoms (starting temperature 1200 to 1300 K) at 13 to 14 K/ps, under 1 GPa and with its pressure corrected to DFT's, to 45% of their starting temperature, and then to 300 K in a few ps. VASP, in r²SCAN+rVV10 without spin, then relaxed each glass's atoms and volume at 0 K. The melts were cooled under a load, which was chosen to bring six trial glasses near their measured densities. So fast a quench leaves more disorder than a real glass has, and the composition may really crystallise or unmix.", "cell": "Number 6 of 6. One cell's values scatter about the glass's.", "atoms_in_the_cell": {"Ag": 13, "P": 9, "Se": 5, "Te": 73}, "structure": {"method": "A learned potential's quench, last relaxed in r²SCAN+rVV10 by our DFT code.", "cubic_cell_side_angstrom": 14.712, "positions_angstrom": {"Ag": [[9.79, 10.63, 14.18], [9.91, 14.24, 8.08], [13.84, 11.96, 13.09], [9.74, 1.66, 1.65], [8.34, 1.67, 7.31], [6.87, 3.24, 9.32], [1.27, 3.58, 0.26], [12.38, 14.64, 5.4], [14.04, 1.72, 3.58], [3.69, 5.97, 9.54], [12.61, 5.93, 2.17], [1.45, 13.84, 1.91], [0.95, 6.89, 2.15]], "P": [[4.6, 2.62, 10.21], [4.45, 4.34, 0.71], [6.18, 5.5, 0.02], [8.86, 6.75, 3.65], [12.59, 7.43, 7.5], [9.56, 9.1, 11.88], [7.57, 9.94, 11.23], [13.36, 6.11, 14.45], [11.86, 4.62, 13.74]], "Se": [[10.26, 3.56, 10.51], [10.25, 9.32, 9.74], [4.96, 1.22, 6.28], [4.3, 6.86, 5.83], [12.28, 5.2, 7.77]], "Te": [[9.18, 6.57, 12.45], [2.12, 13.04, 4.53], [2.3, 9.22, 10.73], [6.07, 7.42, 9.64], [8.26, 0.85, 10.02], [0.02, 4.64, 7.04], [11.96, 0.08, 13.22], [4.54, 5.43, 3.03], [1.22, 7.33, 8.97], [1.87, 9.87, 14.21], [6.18, 3.51, 6.61], [14.04, 6.86, 4.35], [13.35, 0.82, 9.53], [1.21, 13.76, 13.88], [6.39, 12.52, 2.5], [7.82, 2.68, 3.34], [9.92, 3.76, 5.17], [3.56, 4.22, 11.71], [1.02, 3.97, 2.96], [10.26, 7.77, 6.62], [12.7, 8.21, 13.24], [8.38, 8.16, 0.1], [12.47, 10.34, 0.3], [8.04, 14.5, 0.31], [10.53, 7.9, 2.17], [9.99, 13.53, 4.34], [0.59, 10.01, 2.03], [3.88, 0.58, 2.27], [8.57, 5.46, 9.7], [2.04, 13.2, 10.66], [4.63, 0.57, 11.69], [11.91, 3.17, 2.52], [6.21, 11.65, 6.41], [11.99, 12.88, 9.3], [7.74, 12.07, 12.75], [4.79, 7.97, 1.9], [13.14, 9.51, 4.3], [0.57, 3.17, 9.46], [7.59, 0.14, 5.07], [3.35, 4.6, 7.05], [1.11, 1.11, 5.62], [8.4, 10.61, 2.38], [2.69, 7.21, 14.7], [3.29, 2.53, 4.21], [5.78, 2.15, 0.7], [2.91, 1.87, 8.32], [4.36, 11.31, 0.94], [0.63, 5.56, 12.99], [8.18, 5.14, 1.65], [11.2, 1.95, 6.87], [8.61, 11.73, 7.79], [0.21, 11.08, 10.55], [4.66, 10.52, 8.48], [10.47, 10.48, 6.08], [1.75, 1.71, 12.99], [9.53, 1.65, 13.49], [14.31, 14.02, 7.36], [13.16, 2.66, 14.7], [6.02, 14.0, 9.61], [12.52, 4.51, 11.31], [11.03, 13.78, 1.69], [12.67, 8.41, 9.84], [11.13, 12.39, 11.95], [7.4, 8.69, 4.27], [14.37, 10.44, 6.64], [6.65, 6.79, 6.84], [6.09, 8.45, 12.58], [7.29, 4.0, 13.11], [1.82, 8.79, 6.53], [2.83, 10.36, 3.8], [13.55, 13.63, 3.0], [4.95, 12.22, 13.06], [2.85, 12.63, 8.07]]}}, "density": {"method": "The volume that VASP's r²SCAN+rVV10 gave after the learned potential's quench.", "known_error": "It was about 4% under the measured density in 32 chalcogenide glasses and films.", "g_per_cm3": 5.94}, "thermal_conductivity": {"method": "Calculated by the harmonic theory of Allen and Feldman, in r²SCAN+rVV10 without spin, by our plane-wave PAW DFT code. That relaxed the cell's atoms again at its volume, to 0.003 eV/Å, and found its force constants by perturbation theory, at 420 eV and Γ. They were interpolated to 4×4×4 wavevectors. The long-ranged forces of the Born charges are left out in this cell, where the filled and empty levels at that k-point, which may be a defect's, lie within 0.5 eV, and the levels there are smeared by 0.05 eV. A mode's diffusivity sums its couplings to the others by the heat flux, and we gave that sum's delta function a Gaussian's standard deviation of 0.28 meV, which is four spacings of the lower half of the modes. The modes have Bose–Einstein statistics, and the structure is frozen at every temperature. Anharmonicity, the long free paths of sound waves, any electrons' heat and a film's interfaces are left out.", "known_error": "It usually reads low, and it failed its check on changes. For about 35 chalcogenide glasses and films at room temperature, it gave a median of about 0.75 of the measured value, and 0.6 to 1.15 for eight in ten. Most bulk selenides read about 0.7, as did Ge₂Sb₂Te₅, the best-measured film, while one laboratory's films and two Te-rich glasses mostly read high. It followed the changes among bulk Ge–Ga–Se glasses, but among like tellurides it did worse than assuming none. Other temperatures are unchecked, and many such glasses soften or crystallise below 600 K.", "at_300_k_w_per_m_k": 0.153, "along_x_y_and_z_at_300_k_w_per_m_k": [0.163, 0.144, 0.152], "by_temperature_w_per_m_k": {"100 K": 0.145, "150 K": 0.15, "200 K": 0.152, "250 K": 0.153, "300 K": 0.153, "400 K": 0.153, "500 K": 0.154, "600 K": 0.154}}, "run_times": ["r²SCAN+rVV10 relaxation, perturbation theory and Allen–Feldman sums in our DFT code (100 atoms): 4,502 s on 16 vCPUs (AMD EPYC)."]}